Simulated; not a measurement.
{"formula": "K2DyHoSe4", "space_group": "P2/m", "property": "electric field gradients and quadrupole couplings", "method": {"name": "r²SCAN+rVV10", "program": "our DFT code", "known_error": "In our tests on 74 crystals, 83 quadrupole couplings of various elements lay typically 10% from the measured ones, and within 25% four times in five, though small ones can be far off."}, "notes": ["The gradients are for atoms at rest. Vzz is the tensor's principal value of largest size. A coupling is the size of eQVzz/h, for the isotope's tabulated quadrupole moment Q (Stone, IAEA, INDC(NDS)-0833, 2021). A site's number counts its element's sites in the structure's order.", "Any hyperfine field from the 4f moments of Dy and Ho is left out.", "The remaining notes are on the crystal's structure and ground state.", "Dy and Ho are calculated as trivalent, with their 4f electrons held in the core, so those moments and levels are left out. Their PAW files are pslibrary's, regenerated with an added f projector that was set by agreement with VASP.", "The gap in r²SCAN+rVV10 is usually too narrow, but the 4f levels that are left out, above all Pr's and Tb's, can really lie inside a wide gap, and make the real one narrower still."], "caution": "Some of these results are doubtful; see the notes after them.", "values": {"sites": {"K1": {"Vzz_1e21_V_per_m2": -1.49, "asymmetry": 0.01, "Vzz_axis": "at 47° to its shortest bond (to Se)", "isotope": "39K", "quadrupole_coupling_size_MHz": 2.17, "highest_NQR_line_MHz": 1.08}, "K2": {"Vzz_1e21_V_per_m2": -1.51, "asymmetry": 0.02, "Vzz_axis": "at 47° to its shortest bond (to Se)", "isotope": "39K", "quadrupole_coupling_size_MHz": 2.21, "highest_NQR_line_MHz": 1.1}, "Dy": {"Vzz_1e21_V_per_m2": null}, "Ho": {"Vzz_1e21_V_per_m2": null}, "Se1": {"Vzz_1e21_V_per_m2": 0.28, "asymmetry": 0.18}, "Se2": {"Vzz_1e21_V_per_m2": -0.29, "asymmetry": 0.81}}}, "structure": {"cell": {"a": 7.2, "b": 4.155, "c": 7.923, "beta": 107.63}, "sites": [["K", "1a", 0, 0, 0], ["K", "1e", 0.5, 0.5, 0], ["Dy", "1f", 0, 0.5, 0.5], ["Ho", "1g", 0.5, 0, 0.5], ["Se", "2m", 0.2368, 0, 0.7073], ["Se", "2n", 0.2653, 0.5, 0.2932]], "relaxed_in": "r²SCAN+rVV10", "starting_structure": "a calculated one from the Alexandria database"}, "ground_state": {"method": "r²SCAN+rVV10", "program": "our DFT code", "energy_above_hull_meV_per_atom": 0, "magnetic_order_without_4f_moments": "none"}, "notes_on_the_results": {"notes": ["In 10²¹ V/m², Vzz comes out as +2.23 (asymmetry 0.08) at Dy and +2.09 (asymmetry 0.06) at Ho. That isn't given as a value, since the 4f electrons are frozen as a round shell, which leaves out their own gradient.", "Where the asymmetry is near 1, Vzz's sign and axis say little."]}, "run_times": {"this_property": ["Our DFT code, r²SCAN+rVV10 single point with electric field gradients (8 atoms, 168 k-points): 26 s on 4 vCPUs (Intel Xeon)."]}}